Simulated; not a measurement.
{"formula": "Hg(PF6)Cl", "space_group": "C2", "property": "Bader charges", "method": {"name": "r²SCAN+rVV10, with Bader's analysis of the density", "program": "our DFT code", "known_error": "In our tests on over 100 crystals, our DFT code's and VASP's mean charges of an element differed by 0.01 e in the median, and by about 0.3 e at most, in perchlorates, where our DFT code's match a calculation with all the electrons."}, "notes": ["A Bader charge is not an oxidation state: in a salt it's usually smaller, and in an alloy it also counts how the atoms share the space.", "Our own script averages the atoms' charges, and gives any maximum of the density on a bond between two like atoms of a non-metal or metalloid to those atoms.", "The values leave out spin–orbit coupling.", "The remaining notes are on the crystal's structure and ground state.", "The gap of a halide in r²SCAN+rVV10 is typically 25 to 35% too narrow, by our tests."], "values": {"mean_charges_e": {"Hg": 1.16, "P": 3.99, "Cl": -0.29, "F": -0.81}, "mean_basin_volumes_Å3": {"Hg": 20.6, "P": 2.2, "Cl": 25.2, "F": 13.6}}, "structure": {"cell": {"a": 7.534, "b": 7.757, "c": 4.512, "beta": 101.23}, "sites": [["Hg", "2a", 0, 0, 0], ["P", "2a", 0, 0.5623, 0], ["Cl", "2b", 0, 0.1084, 0.5], ["F", "4c", 0.1115, 0.7161, 0.2096], ["F", "4c", 0.1154, 0.4197, 0.2078], ["F", "4c", 0.1501, 0.567, 0.7887]], "relaxed_in": "r²SCAN+rVV10", "starting_structure": "a calculated one from the Alexandria database"}, "ground_state": {"method": "r²SCAN+rVV10", "program": "our DFT code", "energy_above_hull_meV_per_atom": 0, "magnetic_order": "none"}, "notes_on_the_results": {"notes": ["The remaining notes are on the crystal's structure and ground state.", "The crystal's relaxation began in space group P1 with 9 atoms in the primitive cell, and ended within 0.03 Å of the higher symmetry of space group C2."]}, "run_times": {"this_property": ["Our DFT code, r²SCAN+rVV10 single point with Bader charges (9 atoms, 320 k-points): 23 s on 16 vCPUs (Intel Xeon)."]}}